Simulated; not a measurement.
{"formula": "CrPaGe2O8", "space_group": "I-4m2", "property": "effective masses", "method": {"name": "r²SCAN+U without spin–orbit coupling or phonons, as the bare bands' conductivity masses, averaged over each edge's carriers at 300 K", "program": "The DFT code and BoltzTraP2 26.3.1"}, "notes": ["A carrier's mass is the harmonic mean over directions.", "The distance to the next band is the least at one k-point, among the states within 0.1 eV of the edge.", "The moments are held in their order, which a real crystal may have lost at 300 K. Another order, even of nearly the same energy, can halve or double a heavy mass.", "Values are capped at 50 mₑ. A heavier mass is only rough, and the interpolation's noise can make it far too light.", "These masses can depend strongly on the U, and with the same U two codes differed by a quarter in one of our tests. Real carriers in such a crystal may hop as small polarons, which are left out.", "In reality an actinide's 5f bands are much changed by spin–orbit coupling and by correlation, which are left out, so the figures for any edge that is made of them are only a rough guide.", "The remaining notes are on the crystal's structure and ground state.", "Few compounds of Pa have been made, so a missing competing phase is likelier than usual.", "In our tests on oxides, the gap in r²SCAN with a U missed measured ones by 0.5 eV on average, and was about as often too wide as too narrow.", "r²SCAN+U can choose the wrong magnetic order, or give one to a crystal that really has none."], "caution": "Some of these results are doubtful; see the notes after them.", "values": {"electron_mass_mₑ": 3.7, "electron_masses_by_direction_mₑ": {"in the ab plane": 2.5, "along c": "over 50"}, "electron_density_of_states_mass_mₑ": 4.8, "effective_density_of_conduction_states_at_300_K_per_cm3": 2.6e+20, "distance_to_the_next_conduction_band_of_its_spin_eV": 0.39, "hole_mass_mₑ": 3.7, "hole_masses_by_direction_mₑ": {"in the ab plane": 3.5, "along c": 4.1}, "hole_density_of_states_mass_mₑ": 7.6, "effective_density_of_valence_states_at_300_K_per_cm3": 5.3e+20, "distance_to_the_next_valence_band_of_its_spin_eV": 0.0}, "structure": {"cell": {"a": 6.725, "c": 6.438}, "sites": [["Cr", "2a", 0, 0, 0], ["Pa", "2c", 0, 0.5, 0.25], ["Ge", "2b", 0, 0, 0.5], ["Ge", "2d", 0, 0.5, 0.75], ["O", "8i", 0.1849, 0, 0.6865], ["O", "8i", 0.3059, 0, 0.063]], "relaxed_in": "r²SCAN+U (U = 1 eV on Cr)", "starting_structure": "a calculated one from the Alexandria database"}, "ground_state": {"method": "r²SCAN+U", "program": "dft", "energy_above_hull_meV_per_atom": 216, "magnetic_order": "antiferromagnetic"}, "notes_on_the_results": {"notes": ["Electrons: 2.49 mₑ in the ab plane and 130 along c, with a harmonic mean of 3.70. Their density-of-states mass, with all bands and valleys, is 4.76 mₑ. At the edge's own wavevector, the next band of its spin lies 0.39 eV higher. Among the states within 0.1 eV of the edge, that vertical distance is no smaller.", "The gap of these bands, 1.76 eV, is well under HSE06's, 3.10, but HSE06 can overstate the gaps of such compounds, so either may be the nearer.", "The magnetic cell is twice as large as the crystal's primitive cell. That folds the bands, so the next band can be the same one, brought from another wavevector."], "on_the_method": {"known_error": "We have no test on magnets or on bands as narrow as its electrons' and holes', whose masses depend strongly on the functional and the U, and whose real carriers often hop as small polarons."}}, "run_times": {"this_property": ["r²SCAN+U single point with band energies, 5 runs (24 atoms, 128 k-points, spin-polarised): from 20 s (bands at 30 k-points) to 3.9 min (bands at 320 k-points) on 16 vCPUs, summing to 9.8 min.", "BoltzTraP2, band interpolation and Boltzmann transport (24 atoms, 20 bands, 254 irreducible k-points): 8 s on 4 vCPUs (AMD EPYC).", "Together these used 2.6 vCPU-hours."]}}